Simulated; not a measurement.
{"film": "amorphous In–Ga–Zn oxide (In:Ga:Zn = 1:4:1)", "defect": "one added Cl", "series": "Added Cl atoms in amorphous In–Ga–Zn oxide (In:Ga:Zn = 1:4:1), from site to site", "method": "Plane-wave PAW DFT in our DFT code, at the one k-point (¼, ¼, ¼) and at the film's own fixed lattice. r²SCAN found the structures, with the middle of a smooth cutoff at 330 eV in the searches and then at 540 eV. HSE06, DD-PBE0 and HISS are single points at those structures, at 510 eV. DD-PBE0 has 1/ε∞ = 0.294 of exact exchange, by the film's calculated ε∞, and HISS is a double range-separated hybrid. An even number of electrons was relaxed without spin, and then tested for a lower magnetic state in r²SCAN, but not in the hybrids. \"HSE06, relaxed\" is no single point, but has each structure converged again in HSE06. At each charge DFT relaxed starting structures about the site. Where a first round of those gave a form of the wanted sort, with an even number of electrons, a learned potential proposed more. The lowest form of that sort was taken, which needn't be the lowest in the cell. Where hops were searched, it then settled, step by step, into any lower minimum that it reaches with its charge kept, either over less than 0.2 eV or, if that minimum is no hop away, by a way no higher than its lowest hop. The film wasn't annealed about it. Only the ion Cl⁻ was searched, between the film's atoms or in the place of an O that it pushes out. The first starts lay within about 3.5 Å of the chosen O, and were followed wherever they relaxed to. A formation energy has the Fermi level at the same method's conduction edge, counts Cl from ½Cl₂ at rest, and has Kumagai and Oba's correction for a charge's images. The edges are from a 2×2×2 mesh through Γ. Electrons that spread over more than a quarter of the atoms are the band's, and give no value. Atoms' charges and spins, lengths and harmonic wavenumbers are r²SCAN's, the last with all but the defect's own atoms held. A free energy adds the ideal gases, those atoms' modes and an O₂'s spin states, less the chosen O's three modes for each O of the film that those atoms include or replace, and no other change in the film's vibrations or edges. To see whether the glass itself had relaxed, each of r²SCAN's forms was undone and relaxed, which can miss a gain. A form one hop away wasn't, and may include one. It's the end of a hop that was recorded, and others may end lower. In, Ga and Zn count as bonded to O, F or N within 2.65, 2.35 and 2.5 Å, and to Cl within 0.35 more. Two anions are bonded within 2.1 Å, or 2.3 with Cl. A metal's count of O leaves out an added O₂. Its bond to O is broken or made if it passes that length by 0.15 Å on both sides. Coordinates are in Å from the middle of the defect's anions, or from the O that has most of a lone hole, as are a form's distances to the chosen site and to other forms. The film's change leaves out any atom that is added or taken out, with its bonds.", "film's_making": "The film is modelled by 8 cubic, periodic and stoichiometric cells of 174 atoms, with no surface and no hydrogen of their own. A learned potential cooled each from a melt, at 10 K/ps from 1,900 to 700 K, at no pressure. r²SCAN relaxed the cells to zero pressure, though a cube keeps a shear stress of about 1 GPa, and aged them: it put a vacancy (neutral, and +2) or a proton at each O, or a hydride beside each metal atom, relaxed, undid that and relaxed again, and kept any form that was over 0.04 eV lower with no O–O or metal–metal bond. A wider search can still find lower ones. A sputtered or ALD film isn't made so, and its structure may differ.", "known_errors": "At 30 sites of ten such defects in three compositions, r²SCAN's search was repeated with up to twice the starts and other random shakes. Of their 55 forms, 51 kept their energy within 0.05 eV. The other four differed by 0.3 to 0.5 eV (20 to 35% of r²SCAN's mean gap), two each way, so a search can miss a lower form. In cells four times as large, relaxed again in r²SCAN at the lower cutoff and with no new search, 55 formation energies moved by 0.13 eV, and 39 levels by 0.12 (root mean squares; both about 9% of that gap). Those of charged added O, of two holes and of two trapped electrons moved by up to 0.5. At the same structures, 16 r²SCAN levels differed in VASP by 0.04 eV, and 47 formation energies by 0.08 (root mean squares; 3 and 6% of that gap).", "lab_check": "No energy or level of this defect in an amorphous film was compared with a measurement, so those and their trends with composition are unchecked. In crystals, the enthalpies of making ZnCl₂, GaCl₃ and InCl₃ from their metals' oxides and Cl₂, with O₂ given off, were compared with measured ones, at 298 K and with r²SCAN's harmonic modes. HSE06's were 0.06 eV off for each Cl (a root mean square; 25% of these small enthalpies), within our bar of 0.2 eV, r²SCAN's 28%, DD-PBE0's 24% and HISS's 9%. HSE06's changes between metals were off by 12% of the measured changes, within our bar of 50%. None has dispersion, which would lower these open crystals, so errors may cancel there. HSE06's gap of amorphous InGaZnO₄ is 21% under measured ones, and DD-PBE0's and HISS's are 8 to 9% over.", "cell": {"atoms": "In12 Ga48 Zn12 O102", "side_Å": 12.89, "film's_density_g/cm³": 5.53}, "site": "cell 7, site 161, an O that was chosen at random, apart from its cell's others", "cell's_gap_eV": {"r²SCAN": 1.79, "HSE06": 2.99, "DD-PBE0": 4.14, "HISS": 3.94, "HSE06, relaxed": 3.04}, "calculated_static_permittivity_in_the_correction": 11.9, "charges": [{"charge": "−1", "starting_structures": "54", "it_is": "a chloride ion", "its_anions": [{"atom": "Cl", "its_metals_(and_how_many_O_each_has)": "Zn at 2.43 Å (4 O), In at 2.83 Å (5 O), In at 3.00 Å (5 O)", "Bader_charge_e": -0.7}], "from_the_chosen_site_Å": 6.65, "film's_change": {"furthest_move": "Zn by 1.79 Å", "move_over_0.5_Å": "2 Zn, 12 O, 3 Ga and 1 In", "bonds_broken": "2 In–O, 6 Ga–O and 3 Zn–O", "bonds_made": "1 In–O, 2 Ga–O and 3 Zn–O"}, "atoms_within_3.5_Å_xyz": "Cl 0.00 0.00 0.00; Zn -1.10 -1.67 -1.38; Ga 0.52 0.73 -2.60; In -0.80 -1.80 2.03; O 1.87 -0.42 -2.09; O 0.37 -0.24 2.87; O -1.10 -0.18 -2.72; Ga -0.99 1.18 2.56; O -0.20 2.28 -1.91; In -1.96 2.11 -0.83; Ga 2.85 0.55 -0.77; O -2.17 -0.18 2.12; O -1.55 -2.61 0.30; O 2.68 1.17 0.97; O -1.70 2.40 1.21; Ga 2.09 0.33 2.54", "its_own_atoms'_wavenumbers_cm⁻¹": [250, 200, 136], "formation_energy_eV": {"r²SCAN": -0.71, "HSE06": -0.56, "DD-PBE0": -1.14, "HISS": -1.27, "HSE06, relaxed": -0.61}, "of_which_the_images'_correction_in_r²SCAN_eV": 0.11, "to_add_for_a_free_energy_eV": {"against": "1 bar of Cl₂"}}], "notes": ["At charge −1, this is the form into which it settled while its hops were searched, 0.07 eV under the first search's lowest in r²SCAN."], "note_on_the_runs": "A run of rough relaxations has up to four, with the time of all and the steps of the longest.", "run_times": ["rough r²SCAN relaxations of a search, in our DFT code, 19 runs (174 to 175 atoms): 90 to 1,444 s each on 4 vCPUs (AMD EPYC, AMD EPYC 9755, Intel Xeon).", "relaxations with a learned potential, and not DFT (175 atoms): 9 s on one shared H100.", "r²SCAN relaxation and single point, in our DFT code, 4 runs (174 to 175 atoms): 199 to 721 s each on 8 vCPUs (AMD EPYC, AMD EPYC 9755, Intel Xeon).", "single points in HSE06, DD-PBE0, HISS, with the search for lower states, in our DFT code, 2 runs (175 atoms): 39 to 50 s each on one H100.", "HSE06 relaxation and single point, in our DFT code, 2 runs (175 atoms): 23 to 27 s each on one H100.", "r²SCAN force constants by finite differences, in our DFT code, 3 runs (174 to 175 atoms): 322 to 700 s each on 8 vCPUs (AMD EPYC 9755, Intel Xeon).", "the molecule Cl₂ in each method, with its modes, in our DFT code (2 atoms): 507 s on 8 vCPUs (Intel Xeon).", "rough r²SCAN relaxations of a search, in our DFT code (174 atoms): 8 s on one H200.", "r²SCAN relaxation and single point, in our DFT code (174 atoms): 13 s on one H200.", "single points in HSE06, DD-PBE0, HISS, with the search for lower states, in our DFT code (174 atoms): 37 s on one H200.", "HSE06 relaxation and single point, in our DFT code (174 atoms): 23 s on one H200.", "single points in r²SCAN, HSE06, DD-PBE0, HISS, with the search for lower states, in our DFT code (174 atoms): 114 s on one H200.", "single points in HSE06, with the search for lower states, in our DFT code (174 atoms): 35 s on one H200."]}